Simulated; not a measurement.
{"formula": "ZrTi6Sn6", "space_group": "P6/mmm", "property": "magnetic moments under pressure", "method": {"name": "r²SCAN, from cells of slightly less and more volume with the shape and atoms relaxed, at 0 K", "program": "dft", "known_error": "In our tests of r²SCAN on three strongly magnetic metals, the net moment's fall with pressure was within 12% of the measured one in two of them, but three times too small in YFe₂, and in 29 crystals whose d ln m/d ln V was 1 or more, another meta-GGA found no magnetic order in half, and typically differed by a factor of two in the rest."}, "notes": ["The values leave out spin–orbit coupling.", "The remaining notes are on the crystal's structure and ground state.", "r²SCAN can give a metal moments that are too large, or that the real one lacks, and can choose the wrong order."], "caution": "Some of these results are doubtful; see the notes after them.", "structure": {"cell": {"a": 5.67, "c": 9.535}, "sites": [["Zr", "1a", 0, 0, 0], ["Ti", "6i", 0.5, 0, 0.2466], ["Sn", "2c", "1/3", "2/3", 0], ["Sn", "2d", "1/3", "2/3", 0.5], ["Sn", "2e", 0, 0, 0.314]], "relaxed_in": "r²SCAN", "starting_structure": "a calculated one from the Alexandria database"}, "values": {"log_moment_slope_with_log_volume": null, "hydrostatic_bulk_modulus_GPa": 98.5}, "ground_state": {"method": "r²SCAN", "program": "dft", "energy_above_hull_meV_per_atom": 0, "magnetic_order": "antiferromagnetic"}, "notes_on_the_results": {"notes": ["With 2% less and more volume (steps of 0.02 in ln V), and the shape and atoms relaxed, in the same magnetic order, the pressure changes by +2.06 and −1.88 GPa, which is a bulk modulus of 98.5 GPa. Each 1% of volume changes a by 0.33% and c by 0.35%.", "The integral of the spin density's size, which is 0.48 μB per atom, changes by −1.82% when squeezed and by +1.88% when stretched, but some spins turn over, so no slope is given."]}, "run_times": {"this_property": ["r²SCAN relaxation in a fixed cell, 5 runs (26 atoms, 243 k-points, spin-polarised): from 73 s (2 steps) to 99 s (4 steps) on 16 vCPUs (AMD EPYC), summing to 6.8 min."]}}